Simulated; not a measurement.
{"formula": "C34H26O4", "space_group": "P-1", "property": "relaxed structure and formation energy", "method": {"name": "r²SCAN+rVV10", "program": "dft", "known_error": "On molecular and organic crystals with hydrogen in our tests, none with a Hubbard U, it put 14 formation energies 0.1 eV per atom below their measured enthalpies, and made volumes 5% too small, on average. Its competing phases and elements may have used any of our builds. Put on one zero, their energies agreed within 0.13 meV per atom in nine of ten, but about one magnetic run in fifty ended in another state."}, "notes": ["The hull is built from a list of measured and predicted phases of these elements, in the same method. Most of those were relaxed by a learned potential and then loosely by DFT, which in a few left the potential's cell as it was.", "The formation energy leaves out zero-point energy, which matters with so much hydrogen.", "The cohesive energy is relative to free atoms, and not to free molecules.", "An organic compound can lie far above the hull and still keep, since its bonds change only over high barriers.", "The groups are judged by their atoms' distances, and leave out bonds to metals.", "A label such as C1 counts that element's sites, in the structure's order.", "The formation energy is relative to graphite, H₂ molecules and O₂ molecules.", "Our list of phases has no other structure of this formula, so none was compared."], "caution": "Some of these results are doubtful; see the notes after them.", "values": {"formation_energy_eV_per_atom": -0.065, "energy_above_hull_meV_per_atom": 226, "cohesive_energy_eV_per_atom": 5.29, "band_gap_eV": 1.21, "gap_is_direct": false, "least_direct_gap_eV": 1.24, "density_g_per_cm3": 1.42, "volume_Å3_per_atom": 9.08, "magnetic_order": "none", "covalent_groups_of_non_metals_per_formula_unit": {"C34H26O4": 1}, "dimensions_of_bonding": 0, "is_polar": false, "nearest_neighbours_Å": {"C–H": 1.08, "C–C": 1.22, "C–O": 1.22}, "neighbours": {"C1, C6, C7, C8 and C11": "3 C at 1.35 to 1.50 Å", "C2, C5, C12, C14 and C17": "1 H at 1.08 Å and 2 C at 1.39 to 1.40 Å (C–C–C 119 to 121°)", "C3, C10, C13 and C15": "2 H at 1.09 to 1.10 Å (104 to 107° apart) and 2 C at 1.49 to 1.52 Å (C–C–C 110 to 113°)", "C4 and C9": "1 O at 1.22 to 1.23 Å and 2 C at 1.47 to 1.50 Å", "C16": "2 C at 1.22 and 1.40 Å (176° apart)", "H1, H2, H3, H4, H5, H6, H7, H8, H9, H10, H11, H12 and H13": "1 C at 1.08 to 1.10 Å", "O1 and O2": "1 C at 1.22 to 1.23 Å"}, "lowest_mixture_of_other_formulas": [{"formula": "C", "share_of_atoms": 0.461}, {"formula": "CH4", "space_group": "I-43m", "share_of_atoms": 0.352, "formation_energy_eV_per_atom": -0.258, "structure_is_from": "the Materials Project"}, {"formula": "H2O", "space_group": "R-3", "share_of_atoms": 0.188, "formation_energy_eV_per_atom": -1.067, "structure_is_from": "the Materials Project"}], "energy_above_that_mixture_meV_per_atom": 226}, "structure": {"cell": {"a": 5.92, "b": 9.163, "c": 10.882, "alpha": 85.63, "beta": 80.9, "gamma": 88.28}, "sites": [["C", "2i", 0.0088, 0.2183, 0.2934], ["C", "2i", 0.0104, 0.6342, 0.251], ["C", "2i", 0.0539, 0.1827, 0.1597], ["C", "2i", 0.0835, 0.1982, 0.5103], ["C", "2i", 0.0686, 0.6075, 0.1262], ["C", "2i", 0.1184, 0.7065, 0.4494], ["C", "2i", 0.1431, 0.1676, 0.3776], ["C", "2i", 0.1761, 0.6807, 0.317], ["C", "2i", 0.1907, 0.6859, 0.6695], ["C", "2i", 0.2189, 0.053, 0.1386], ["C", "2i", 0.2451, 0.6477, 0.5366], ["C", "2i", 0.2894, 0.6327, 0.0637], ["C", "2i", 0.351, 0.0736, 0.3441], ["C", "2i", 0.3988, 0.7039, 0.2545], ["C", "2i", 0.4248, 0.0718, 0.2037], ["C", "2i", 0.4249, 0.5465, 0.5088], ["C", "2i", 0.4533, 0.6823, 0.1284], ["H", "2i", 0.0605, 0.4336, 0.9218], ["H", "2i", 0.1087, 0.8355, 0.8717], ["H", "2i", 0.123, 0.2812, 0.1042], ["H", "2i", 0.1622, 0.3843, 0.7017], ["H", "2i", 0.1308, 0.9518, 0.1759], ["H", "2i", 0.2723, 0.0435, 0.0385], ["H", "2i", 0.315, 0.9623, 0.3862], ["H", "2i", 0.3324, 0.6149, 0.9653], ["H", "2i", 0.3753, 0.295, 0.9195], ["H", "2i", 0.447, 0.0151, 0.8159], ["H", "2i", 0.4883, 0.1088, 0.3909], ["H", "2i", 0.474, 0.2557, 0.6957], ["H", "2i", 0.5059, 0.1757, 0.1685], ["O", "2i", 0.1971, 0.1421, 0.5872], ["O", "2i", 0.3107, 0.6369, 0.7453]], "relaxed_in": "r²SCAN+rVV10", "before_relaxation": {"source": "a measured one from the Crystallography Open Database", "space_group": "P-1", "cell": {"a": 6.022, "b": 9.464, "c": 11.002, "alpha": 86.06, "beta": 80.54, "gamma": 86.94}, "sites": [["C", "2i", 0.01, 0.2183, 0.2939], ["C", "2i", 0.0203, 0.6321, 0.2536], ["C", "2i", 0.0562, 0.1836, 0.1604], ["C", "2i", 0.0786, 0.198, 0.5091], ["C", "2i", 0.0791, 0.607, 0.129], ["C", "2i", 0.1222, 0.7048, 0.451], ["C", "2i", 0.1395, 0.1677, 0.3771], ["C", "2i", 0.1807, 0.6791, 0.318], ["C", "2i", 0.1888, 0.6848, 0.6691], ["C", "2i", 0.2213, 0.0557, 0.1392], ["C", "2i", 0.2433, 0.6468, 0.537], ["C", "2i", 0.2936, 0.6323, 0.0672], ["C", "2i", 0.3481, 0.0734, 0.3434], ["C", "2i", 0.3981, 0.7025, 0.256], ["C", "2i", 0.4223, 0.0719, 0.2039], ["C", "2i", 0.4263, 0.5449, 0.509], ["C", "2i", 0.453, 0.6807, 0.1304], ["H", "2i", 0.037, 0.428, 0.9139], ["H", "2i", 0.093, 0.833, 0.8669], ["H", "2i", 0.115, 0.27, 0.1104], ["H", "2i", 0.133, 0.3843, 0.7056], ["H", "2i", 0.143, 0.966, 0.1723], ["H", "2i", 0.268, 0.0486, 0.0448], ["H", "2i", 0.312, 0.9741, 0.3802], ["H", "2i", 0.334, 0.618, 0.9822], ["H", "2i", 0.4, 0.299, 0.9085], ["H", "2i", 0.457, 0.005, 0.8143], ["H", "2i", 0.467, 0.1058, 0.3811], ["H", "2i", 0.489, 0.2615, 0.701], ["H", "2i", 0.492, 0.1641, 0.1736], ["O", "2i", 0.1882, 0.1433, 0.5853], ["O", "2i", 0.306, 0.6366, 0.7437]]}}, "measured": ["Measured at an unlisted temperature: a = 6.022 Å, b = 9.464 Å, c = 11.002 Å, α = 86.06°, β = 80.54° and γ = 86.94° (Journal of the American Chemical Society, 2004; COD 4112569). The relaxed volume is 5.7% smaller. In the measured cell, the relaxed fractional coordinates put every atom but H within 0.08 Å of its measured place, and every H within 0.20 Å. A measured place of H is often rough, above all where it was found with X-rays, which hardly see H and put it too near the atom that it is bonded to."], "notes_on_the_results": {"notes": ["DFT reaches this structure both by itself and after a learned potential has taken the relaxation's first steps. No distortion of lower symmetry was looked for, except any that an order of spins or orbitals brings, so the crystal may be unstable against one.", "Its volume ends 6% smaller than in the measured structure from which it began. The calculation leaves out thermal and zero-point expansion.", "The strongest bonds, judged by their lengths, form separate C₃₄H₂₆O₄ groups, and the shortest contact between those is H–H at 2.16 Å. Between atoms other than H it is C–O at 3.17 Å.", "No moments survive from a start with parallel spins.", "The band gap is indirect, from Γ to the zone-boundary point k = (0.5, 0.5, 0). The least direct gap lies at the zone-boundary point k = (0.5, 0.5, 0). Here k is in the reciprocal axes of the conventional cell.", "In our tests on crystals of molecules, so narrow a gap in r²SCAN+rVV10 was typically 25 to 40% narrower than HSE06's, which may itself be too narrow."]}, "run_times": {"relaxation_and_ground_state": ["The learned potential PET-MAD, first guess at the structure, which DFT may not use (64 atoms): 50 s on 4 vCPUs (AMD EPYC).", "r²SCAN+rVV10 single point, 2 runs (64 atoms, 16 k-points, spin-polarised): 8 to 12 s each on 16 vCPUs (AMD EPYC).", "r²SCAN+rVV10 relaxation, 4 runs (64 atoms): from 10 s (20 k-points, 2 steps) to 30 s (16 k-points, 14 steps) on 16 vCPUs (AMD EPYC), summing to 78 s.", "r²SCAN+rVV10 single point with band energies, 2 runs (64 atoms, 20 k-points): 13 s (bands at 31 k-points) and 22 s (bands at 103 k-points) on 16 vCPUs (AMD EPYC).", "Together these used 39 vCPU-minutes."]}}